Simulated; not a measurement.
{"formula": "In2GeSe", "space_group": "I-42d", "property": "point defect", "of": {"defect": "Se vacancy"}, "method": {"name": "HSE06 supercell at one k-point, with the atoms held where r²SCAN+rVV10 left them after a search in PBEsol, and corrected for its size", "program": "VASP 6.6.1, with our DFT code for the band gap and the permittivities, our DFT code for the step to the valence-band top, and pydefect 0.10.1 for the correction", "known_error": "Seven anion vacancies' levels were 0.5 eV from measured ones on average. Any check of this hybrid's levels against measurement, here or in the notes, used r²SCAN's step from the supercell's highest filled level to the valence-band top. None was repeated with the hybrid's own step, which is used here. That step is calculated in our DFT code, and is taken to be the same in VASP."}, "caution": "Some of these results are doubtful; see the notes after them.", "structure": {"cell": {"a": 6.122, "c": 12.458}, "sites": [["In", "8d", 0.2283, 0.25, 0.125], ["Ge", "4a", 0, 0, 0], ["Se", "4b", 0, 0, 0.5]], "relaxed_in": "r²SCAN+rVV10", "starting_structure": "a calculated one from the Alexandria database"}, "values": {"host_band_gap_eV": 0.49, "stable_charges": [2, 0], "further_charges_may_be_stable": true, "transition_levels": [{"charges": "+2/0", "above_valence_band_eV": 0.39, "below_conduction_band_eV": 0.09}]}, "ground_state": {"method": "r²SCAN+rVV10", "program": "our DFT code", "energy_above_hull_meV_per_atom": 15, "magnetic_order": "none"}, "notes_on_the_results": {"notes": ["Charges from +2 to −4 were calculated, in a supercell of 48 atoms whose images lie 11.5 Å apart. There, at one mean-value k-point, away from Γ, VASP relaxed 20 defect structures with PBEsol, and then, with r²SCAN+rVV10, the best at each charge that the defect held. A relaxation stops, often at its first step in the second functional, once it is predicted to gain under 4 meV more in the first or 8 meV in the second, and that gain is counted. One that runs out of steps may have up to 50 meV left. The size correction (after Kumagai and Oba) uses a static permittivity of 15.5 to 17.1 by axis, from our DFT code's perturbation theory with r²SCAN. That functional gives this crystal a direct gap of only 0.24 eV, so the permittivity is a rough one, from a coarse k-mesh that avoids the points of high symmetry.", "VASP then ran HSE06 on three of the defect's structures and on the perfect cell, with the atoms held. Those are the states that were stable in r²SCAN or might become so, and the hybrid hasn't tested any other charge. The valence-band top is the perfect cell's highest level, moved by HSE06's own step from its k-point to the true top, and the gap of 0.5 eV is HSE06's by our DFT code. The step from the perfect cell's highest filled level to the valence-band top is 0.14 eV, by two HSE06 runs in our DFT code on r²SCAN+rVV10's structures: the perfect supercell at its one k-point, and the crystal's own cell on a k-mesh. Having only one k-point shifts that level, usually downwards through the exact exchange, and counting the step from it cancels that error.", "As the Fermi level rises through the gap, the defect's charge goes from +2 to 0. (+2/0) lies 0.39 eV above the valence-band top and 0.09 eV below the conduction-band bottom. It takes more than one electron at once, but there the charge +1 lies 0.08 eV higher by a hydrogen-like estimate, so near that a negative U isn't shown. No negative state was found to be stable in the gap.", "Counting from the valence-band top, the study from r²SCAN+rVV10's energies, in the same gap, has (+2/0) at 0.22 eV.", "At a charge of +2, its 4 nearest In (at first 2.74 Å away) move about 0.4 Å outwards. At a charge of 0, its 4 nearest In (at first 2.74 Å away) move by up to 0.3 Å outwards and 0.7 Å inwards.", "The remaining notes are on the crystal's structure and ground state.", "In r²SCAN+rVV10, a gap as narrow as this crystal's is often half the real one, or less."]}, "run_times": {"this_property": ["Our DFT code, r²SCAN single point, 2 runs (8 atoms): 6 s (36 k-points) and 12 s (200 k-points) on 4 vCPUs (AMD EPYC).", "Our DFT code, r²SCAN single point with band energies, 4 runs (8 atoms): from 7 s (75 k-points, bands at 4 k-points) to 19 s (5×5×5 k-mesh, bands at 70 k-points) on 4 vCPUs, summing to 47 s.", "Our DFT code, HSE06 single point with band energies, 2 runs (8 atoms, 75 k-points): 56 s (bands at 1 k-point) and 68 s (bands at 3 k-points) on 16 vCPUs (AMD EPYC).", "Our DFT code, r²SCAN DFPT permittivity and Born charges with their ground state (8 atoms, 32 k-points): 7.5 min on 4 vCPUs (Intel Xeon 6975P-C).", "Our DFT code, r²SCAN DFPT Γ-point phonons with their ground state (8 atoms, 32 k-points): 12 min on 4 vCPUs (Intel Xeon 6975P-C).", "pydefect, finite-size charge corrections, 26 runs: 2 to 3 s each on 4 vCPUs (AMD EPYC), summing to 60 s.", "Our DFT code, HSE06 single point of the perfect supercell for the step to the valence-band top (48 atoms, 1 k-point): 18 s on 16 vCPUs (Intel Xeon).", "Our DFT code, HSE06 single point with band edges for the step to the valence-band top (8 atoms, 100 k-points): 40 s on 16 vCPUs (Intel Xeon).", "Its runs, timed or not, include those on the perfect crystal, and the semilocal search for the defect's structures."]}}